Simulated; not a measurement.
{"formula": "Mg3RhZn", "space_group": "Pmmn", "property": "electric field gradients and quadrupole couplings", "method": {"name": "r²SCAN", "program": "dft", "known_error": "In our tests on 74 crystals, 83 quadrupole couplings of various elements lay typically 10% from the measured ones, and within 25% four times in five, though small ones can be far off."}, "notes": ["The gradients are for atoms at rest. Vzz is the tensor's principal value of largest size. A coupling is the size of eQVzz/h, for the isotope's tabulated quadrupole moment Q (Stone, IAEA, INDC(NDS)-0833, 2021). A site's number counts its element's sites in the structure's order."], "caution": "Some of these results are doubtful; see the notes after them.", "values": {"sites": {"Mg1": {"Vzz_1e21_V_per_m2": 2.55, "asymmetry": 0.88, "isotope": "25Mg", "quadrupole_coupling_size_MHz": 12.3, "highest_NQR_line_MHz": 3.3}, "Mg2": {"Vzz_1e21_V_per_m2": -1.28, "asymmetry": 0.71, "isotope": "25Mg", "quadrupole_coupling_size_MHz": 6.16, "highest_NQR_line_MHz": 1.71}, "Rh": {"Vzz_1e21_V_per_m2": -5.79, "asymmetry": 0.27}, "Zn": {"Vzz_1e21_V_per_m2": -8.74, "asymmetry": 0.41, "Vzz_axis": "along c (towards a neighbouring Rh)", "isotope": "67Zn", "quadrupole_coupling_size_MHz": 25.8, "highest_NQR_line_MHz": 7.49}}}, "structure": {"origin_choice": 2, "cell": {"a": 4.334, "b": 7.649, "c": 5.449}, "sites": [["Mg", "2a", 0.25, 0.25, 0.2452], ["Mg", "4e", 0.25, 0.055, 0.7166], ["Rh", "2b", 0.25, 0.75, 0.4912], ["Zn", "2b", 0.25, 0.75, 0.0349]], "relaxed_in": "r²SCAN", "starting_structure": "a calculated one from the Alexandria database"}, "ground_state": {"method": "r²SCAN", "program": "dft", "energy_above_hull_meV_per_atom": 75, "magnetic_order": "none"}, "notes_on_the_results": {"notes": ["At Mg1, Mg2 and Rh, a coarser mesh of k-points may change the gradient by up to a quarter, or by 0.04 × 10²¹ V/m² where it is small.", "Where the asymmetry is near 1, Vzz's sign and axis say little."]}, "run_times": {"this_property": ["r²SCAN single point with electric field gradients, 2 runs (10 atoms): 13 s (1,056 k-points) and 18 s (2,156 k-points) on 16 vCPUs (AMD EPYC)."]}}